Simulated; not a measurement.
{"formula": "Fe4CoB2P", "space_group": "I4/mcm", "property": "band gap", "method": {"name": "HSE06, without phonons or spin–orbit coupling", "program": "dft", "known_error": "In our tests HSE06 closed several narrow gaps, of up to 0.3 eV, and an optical one of 0.75 eV. A zero can also be false where the real crystal has a lower symmetry."}, "notes": ["The run keeps the crystal's symmetry, so it could miss a gap that needs orbitals or charges to order.", "The remaining notes are on the crystal's structure and ground state.", "r²SCAN puts the magnetic metals Cr, Fe and Co too low in energy beside many of their compounds, so one that has been made can seem unstable, most of all where that element is among its competing phases.", "r²SCAN can give a metal moments that are too large, or that the real one lacks, and can choose the wrong order."], "structure": {"cell": {"a": 5.398, "c": 10.393}, "sites": [["Fe", "16l", 0.1682, 0.6682, 0.14], ["Co", "4c", 0, 0, 0], ["B", "8h", 0.3795, 0.8795, 0], ["P", "4a", 0, 0, 0.25]], "relaxed_in": "r²SCAN", "starting_structure": "a calculated one from the Materials Project"}, "values": {"band_gap_eV": 0.0}, "ground_state": {"method": "r²SCAN", "program": "dft", "energy_above_hull_meV_per_atom": 59, "band_gap_eV": 0.0, "magnetic_order": "ferromagnetic"}, "notes_on_the_results": {"notes": ["Neither spin has a gap at the Fermi level in HSE06."]}, "run_times": {"this_property": ["HSE06 single point with band energies (16 atoms, 5×5×5 k-mesh, bands at 10 k-points, spin-polarised): 8.3 min on 16 vCPUs (AMD EPYC).", "HSE06 single point (16 atoms, 5×5×5 k-mesh, spin-polarised): 3.1 min on 16 vCPUs (AMD EPYC).", "Together these used 3.0 vCPU-hours."]}}